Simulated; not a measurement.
{"property": "capture of carriers at a defect's level", "host": "monoclinic HfO₂", "formula": "HfO2", "space_group": "P2_1/c", "defect": "Br on a site of O", "symbol": "Br_O", "level": "(+2/+1)", "lies_on": "site 2 of O's 2 kinds (3 Hf at a mean 2.08 Å in the crystal)", "series": ["Capture at the levels of Br_O in monoclinic HfO₂", "Capture at the (+2/+1) level of Br_O in monoclinic HfO₂, alone and with a neighbouring defect", "Capture at the (+2/+1) level of defects on a site of O in monoclinic HfO₂", "Capture at the (+2/+1) level of Br on an anion's site, in several hosts"], "method": "Every value is calculated by DFT, and not measured, in our plane-wave PAW DFT code. Each is under its method's name: the screened hybrid HSE06; DD-r²SCAN, which is r²SCAN with a share of 1/ε∞ = 0.22 of unscreened exact exchange; the middle-range hybrid HISS; or plain r²SCAN, whose gap is too narrow. The cell has 144 sites, on r²SCAN's lattice, with one mean-value k-point and smooth cutoffs centred on 510 eV (HSE06 and HISS) and 540 eV (DD-r²SCAN and r²SCAN). Each charge's start came from a search of many sites, shapes and spins in r²SCAN and HSE06. HSE06 relaxed those starts. To find two states that a downhill path joins, one charge's structure is then given the other charge and relaxed. Each method relaxed both states at those spins, and followed each along the line through the minima, with closed shells kept unpolarised. Lower electronic states were searched for at both minima's structures, and not at the other points. The points take a looser SCF tolerance than the default, which moved a test's energy by under 0.2 meV. Where the carrier leaves its orbital on the defect, the difference of the two curves is extended as a straight line. Levels have Kumagai and Oba's correction (Phys. Rev. B 89, 195205), and count from that method's own band edges. The ions beyond the cell are added, as a second vibration that a point charge displaces, to the relaxation energies, Huang–Rhys factors, light, barriers and cross-sections. Cross-sections follow Alkauskas, Yan and Van de Walle (Phys. Rev. B 90, 075202), on each method's anharmonic curves. All take HSE06's electron–phonon coupling with the bands within 26 meV of the edge, uncorrected for the cell's charge, and a point charge's Sommerfeld factor at HSE06's harmonic mean mass. That analysis is by our own code. There is no spin–orbit coupling, dispersion term, vibrational entropy or narrowing of the gap by vibrations.", "lab_check": {"result": "This kind missed most of the marks that were set before it was compared with measurements. Only its levels passed. The figures are HSE06's, mostly for Si, Ge and GaN, and no gate oxide or silicon nitride was checked.", "levels": "Passed in HSE06 and DD-r²SCAN, and missed in the other two. 55 of 57 were found, and missed by 0.13 eV on average (10% of the gap), and by up to 0.67. DD-r²SCAN's missed by 0.13, HISS's by 0.18 and r²SCAN's by 0.28. Differences within a host missed by 0.14 eV, which is 90% of their mean size, though those over 0.2 eV had the right sign in 93% of pairs. The only three in oxides (Ga₂O₃ and ZnO) were all about 0.4 eV too shallow (34 to 71% of their depth). HSE06's gaps of GaN and AlN are 8% too narrow, and the other hybrids' 5 to 16% too wide. Oxides' gaps may be further off.", "relaxation_energies": "Missed. 20 were too large by 0.17 eV on average (53% of the measured mean), as an offset and not a factor, and the other hybrids' were larger still. In GaN about 0.07 eV of that comes from how the measured ones are defined. Changes within a host were good to 28%, and those over 0.1 eV had the right sign in 96% of pairs. Ten phonon energies were 37% too low, largely as they leave out the ions beyond the cell.", "light": "Missed. All 16 energies were too low, by 0.45 eV on average (17%; DD-r²SCAN's missed by 12% and HISS's by 11%) and by up to 1.3 in ZnO, though changes over 0.2 eV within a host all had the right sign. Ten widths in GaN were within 11% on average, but their order was unreliable.", "cross_sections": "Missed badly. 30 of 44 got a value. The 16 that release under three times their relaxation energy were off by a median factor of 10, and by up to 10⁵. The other 14 were off by a median factor of about 6,000, and by up to 10¹⁰ or more, nearly all too low, as were all 7 at attractive centres.", "barriers": "Missed. The cross-sections' own had a value for only 11, which missed by 0.02 eV on average, or as much as their size. Of the 16 classical barriers on the curves, 8 were under 0.1 eV, and the rest were 0.12 to 2.3 eV. So a high barrier or a small cross-section here doesn't show that the real capture is slow."}, "known_error": "A random sample, of 69 levels of 25 defects, was repeated in HSE06 in a cell about twice as large, at one k-point. In gaps over 2 eV the levels moved by 0.3% of the gap on average, the relaxation energies by 1.5% of their mean and the barriers by 5% of theirs. In narrower gaps those were 1.3%, 7% and 27%, the last mostly in a few cases. Cross-sections typically moved under twofold, but at worst by over 10⁵ (in Ge). By the later, fuller set of those repeats, about one in nine distances between the minima, and one in seven Huang–Rhys factors, moved by 10% or more. Searching 26 crossings in all coordinates changed their barriers by about 20% of their mean, and lowered 5 by over 0.1 eV. In a small cell, VASP's HSE06 repeated 172 sums of the two relaxation energies to 0.3% of their mean in the wider gaps, and to 0.5% in the narrower. In one more it ended in another electronic state, and was 55% higher. A barrier that rests on an extended curve is rough. Searching 47 defects again, with three times the random moves, found a state that was over 0.1 eV lower at 5 of their 154 stable charges (3%), all in oxides.", "definitions": "Q is the mass-weighted distance along the straight line from the higher charge's minimum (x = 0) to the lower's (x = 1). A charge's relaxation energy is its energy at the other's structure above its own minimum. Its phonon energy is from the cell's curvature along Q about that minimum, and its Huang–Rhys factor counts the phonons in its relaxation. A barrier on the curves is the least classical energy at which the two states meet, with the carrier at its band's edge. Tunnelling or a crossing off the line can make a real activation energy far lower, and a repulsive centre's field adds to it. Marcus's is (released − λ)²/4λ, for the mean relaxation energy λ, where the two are within twofold. A capture is inverted if it releases more than the final charge's relaxation energy. Light's energies are vertical ones, between the level and that band's edge. They're given where they lie in the gap and both charges keep the carrier on the defect, and don't show that it glows. A width is at half height, for a Gaussian. It takes one vibration along the line for all those in the cell, and so is narrower than they would give wherever soft and stiff ones both take part. A cross-section is for direct capture by many phonons alone, into one final structure, and is the coefficient over √(3kT/m), with the density-of-states mass. It leaves out capture through excited or hydrogen-like states, other vibrations, Auger capture and light, so a real one can be far larger. The carrier is taken to be in its band, though many oxides trap holes by themselves. A host's atom between the sites, with an empty site beside it, has sometimes just swung aside by about 1 Å, with its bonds whole. A small v is a vacancy.", "notes_with_values_in_HSE06_unless_they_name_another_method": ["In this host HSE06 traps a hole with no defect, about 0.11 eV from its band's edge. So a defect binds one only by as much as its level is deeper than that.", "Some of these results are doubtful; see the notes after them."], "band_gap_eV": {"HSE06": 5.72, "DD-r²SCAN": 6.58, "HISS": 6.58, "r²SCAN": 4.59}, "level_above_valence_band_eV": {"HSE06": 0.66, "DD-r²SCAN": 1.07, "HISS": 1.09, "r²SCAN": 0.02}, "distance_between_the_minima_u½Å": {"HSE06": 4.23, "DD-r²SCAN": 4.29, "HISS": 4.37, "r²SCAN": 3.84}, "longest_move_of_an_atom_Å": {"HSE06": 0.32, "DD-r²SCAN": 0.31, "HISS": 0.32, "r²SCAN": 0.3}, "part_of_each_relaxation_energy_from_ions_beyond_the_cell_eV": 0.28, "states": [{"charge": 2, "net_spin_μB": 1, "structure_in_HSE06": "One Br lies between the sites, with 8 O at 2.34 to 2.95 Å and 4 Hf at 2.52 to 3.00 Å. A 3-fold site of O is empty, 1.05 Å from the Br. Only an atom's twelve nearest neighbours are counted, and others may be as near as the last.", "relaxation_is_a_rough_one_from_an_extended_curve_in": "HSE06 and r²SCAN", "relaxation_energy_eV": {"HSE06": 1.14, "DD-r²SCAN": 1.19, "HISS": 1.33, "r²SCAN": 0.85}, "phonon_energy_meV": {"HSE06": 22, "DD-r²SCAN": 22, "HISS": 23, "r²SCAN": 19}, "Huang_Rhys_factor": {"HSE06": 43.0, "DD-r²SCAN": 44.0, "HISS": 50.0, "r²SCAN": 33.0}}, {"charge": 1, "net_spin_μB": 0, "structure_in_HSE06": "One Br lies 0.76 Å from a 3-fold site of O, with 3 Hf at 2.48 to 2.69 Å and 9 O at 2.62 to 3.05 Å. Only an atom's twelve nearest neighbours are counted, and others may be as near as the last.", "relaxation_energy_eV": {"HSE06": 1.44, "DD-r²SCAN": 1.47, "HISS": 1.54, "r²SCAN": 1.18}, "phonon_energy_meV": {"HSE06": 23, "DD-r²SCAN": 23, "HISS": 24, "r²SCAN": 23}, "Huang_Rhys_factor": {"HSE06": 53.0, "DD-r²SCAN": 54.0, "HISS": 56.0, "r²SCAN": 43.0}}], "electron_capture": {"reaction": "Br_O(+2) + e⁻ → Br_O(+1)", "centre": "attractive", "energy_released_eV": {"HSE06": 5.06, "DD-r²SCAN": 5.51, "HISS": 5.49, "r²SCAN": 4.57}, "barrier_rests_on_an_extended_curve_in": "r²SCAN", "barrier_on_the_curves_eV": {"DD-r²SCAN": "over 2.5", "HISS": "over 2.5"}, "Marcus's_barrier_eV": {"HSE06": "over 2.5", "DD-r²SCAN": "over 2.5", "HISS": "over 2.5", "r²SCAN": "over 2.5"}, "emitted_light_eV": {"HSE06": 3.62, "DD-r²SCAN": 4.04, "HISS": 3.95, "r²SCAN": 3.38}, "its_width_at_0_K_eV": {"HSE06": 0.54, "DD-r²SCAN": 0.54, "HISS": 0.55, "r²SCAN": 0.52}, "doubts_on_the_cross_section": "In HSE06 the capture releases over three times its relaxation energy, where one vibration gives far too little, and other routes usually take over. The coupling along the line is very weak, as it is where symmetry forbids it, so other vibrations, or a band just past the edge, may carry the capture. An attractive centre often captures much faster through its hydrogen-like states.", "direct_multiphonon_cross_section_at_300_K_cm²": {"HSE06": "under 1e-24", "DD-r²SCAN": "under 1e-24", "HISS": "under 1e-24", "r²SCAN": "under 1e-24"}, "in_HSE06": {"coupling_eV_per_u½Å": 0.0028, "coupling_taken_at": "Br_O(+2)", "Sommerfeld_factor_at_300_K": 21.0}}, "hole_capture": {"reaction": "Br_O(+1) + h⁺ → Br_O(+2)", "centre": "repulsive", "energy_released_eV": {"HSE06": 0.66, "DD-r²SCAN": 1.07, "HISS": 1.09, "r²SCAN": 0.02}, "barrier_rests_on_an_extended_curve_in": "HSE06 and r²SCAN", "barrier_on_the_curves_eV": {"HSE06": 0.06, "DD-r²SCAN": 0.0, "HISS": 0.01}, "Marcus's_barrier_eV": {"HSE06": 0.08, "DD-r²SCAN": 0.01, "HISS": 0.02, "r²SCAN": 0.25}, "absorbed_light_that_frees_the_carrier_eV": {"HSE06": 2.1, "DD-r²SCAN": 2.54, "HISS": 2.63, "r²SCAN": 1.2}, "direct_multiphonon_cross_section_at_300_K_cm²": {"HSE06": 5e-18, "DD-r²SCAN": 4.8e-17, "HISS": 3e-17, "r²SCAN": 5.5e-21}, "its_range_among_the_hybrids_in_decades": 1.0, "in_HSE06": {"coupling_eV_per_u½Å": 0.023, "coupling_taken_at": "Br_O(+2)", "Sommerfeld_factor_at_300_K": 0.0014, "coefficient_at_300_K_cm³_per_s": 3.3e-11, "cross_section_cm²": {"150 K": 3.3e-19, "450 K": 1.7e-17}, "its_activation_energy_near_300_K_eV": 0.09}}, "agreement_between_methods": {"the_level_lies": {"in the gap's lower half": "HSE06, DD-r²SCAN, HISS and r²SCAN"}, "the_lower_barrier_on_the_curves_is": {"the hole's": "HSE06, DD-r²SCAN, HISS and r²SCAN"}, "the_electron's_capture_is": {"inverted": "HSE06, DD-r²SCAN, HISS and r²SCAN"}, "the_hole's_capture_is": {"not inverted": "HSE06, DD-r²SCAN, HISS and r²SCAN"}, "range_of_λ_among_the_hybrids_as_percent_of_its_mean": 11}, "atoms_in_HSE06": {"orbital_that_takes_the_carrier": "By Löwdin's projections at x = 0.5 and one k-point, which can make like atoms differ, it has 47% on O1 (mostly p) and 24% on Br1 (mostly p), and 3% on the half of the atoms that is furthest from the defect.", "bonds_and_near_distances_that_change_most_Å_from_+2_to_+1": ["Br1–O1 2.34 → 2.71", "Hf1–Br1 2.998 → 2.691", "Hf4–Br1 2.856 → 3.058", "Hf4–O1 2.171 → 2.055", "Hf5–Br1 3.484 → 3.593", "O9–Hf4 2.130 → 2.237", "Hf2–O2 2.253 → 2.355"], "columns": "atom | place at x = 0, in Å from the defect's middle | move to x = 1, in Å | moments at x = 0 and 1, in μB | Bader charges likewise", "nearest_atoms": ["Br1 | -0.11 0.21 0.47 | 0.01 -0.03 -0.32 | 0.27 0.00 | -0.38 -0.60", "Hf1 | -0.66 0.51 -2.46 | 0.01 0.01 0.00 | 0.01 0.00 | 2.75 2.73", "O1 | -0.41 -1.24 2.29 | -0.07 -0.08 0.09 | 0.54 0.00 | -1.03 -1.36", "O2 | -2.05 -0.74 -1.37 | -0.08 0.01 -0.02 | 0.00 0.00 | -1.42 -1.41", "Hf2 | -1.26 -2.03 0.29 | 0.00 0.01 0.07 | 0.01 0.00 | 2.68 2.68", "Hf3 | 2.20 1.00 -0.20 | 0.01 0.02 0.01 | 0.01 0.00 | 2.68 2.67", "O3 | 1.12 1.46 -2.00 | 0.04 0.04 -0.06 | 0.02 0.00 | -1.37 -1.37", "O4 | 0.86 2.57 0.43 | 0.02 0.01 0.00 | 0.02 0.00 | -1.34 -1.35", "O5 | 0.53 -1.05 -3.00 | 0.01 0.01 -0.01 | 0.00 0.00 | -1.36 -1.36", "O6 | 0.63 -2.75 0.49 | -0.01 -0.02 0.03 | 0.00 0.00 | -1.36 -1.36", "Hf4 | -1.56 0.49 2.91 | 0.07 -0.09 -0.04 | 0.00 0.00 | 2.77 2.77", "Hf5 | 1.48 -2.19 2.43 | -0.12 0.03 0.02 | 0.00 0.00 | 2.77 2.77", "O7 | -0.76 -0.21 4.74 | -0.02 0.05 0.05 | 0.01 0.00 | -1.35 -1.35", "O8 | 0.24 -3.66 3.11 | 0.04 -0.10 0.00 | 0.03 0.00 | -1.34 -1.35", "O9 | -2.58 1.97 4.06 | 0.01 0.00 -0.02 | 0.00 0.00 | -1.40 -1.40"]}, "curves_in_HSE06": {"columns": "x | Q in u½Å | the cell's energy in eV above its own minimum, of Br_O(+2) | of Br_O(+1). Brackets mark a point that the curve leaves out, as one charge's electrons are changing their state there or before it, and a dash one that wasn't obtained.", "points": ["-1.42 | -6.03 | 2.617 | 7.243", "-1.08 | -4.55 | 1.419 | 5.266", "-0.73 | -3.09 | 0.621 | 3.600", "-0.38 | -1.62 | 0.160 | 2.252", "0.00 | 0.00 | 0.000 | 1.159", "0.25 | 1.06 | 0.061 | 0.647", "0.50 | 2.12 | 0.233 | 0.287", "0.75 | 3.17 | 0.493 | 0.072", "1.00 | 4.23 | (0.790) | 0.000", "1.35 | 5.71 | (1.020) | 0.145", "1.71 | 7.23 | – | 0.615", "2.05 | 8.69 | – | 1.424", "2.39 | 10.13 | – | 2.633"]}, "host_crystal": {"primitive_cell_Å": ["5.1136 0.0000 -0.0068", "0.0000 5.1816 0.0000", "-0.8647 0.0000 5.2237"], "supercell_matrix": [[-1, 2, -1], [1, 2, 1], [2, -1, -1]], "nearest_image_Å": 12.4, "means_over_directions_in_r²SCAN": {"optical_permittivity": 4.55, "static_permittivity": 17.6, "mean_longitudinal_optical_phonon_meV": 83}, "masses_of_one_band_and_valley_in_HSE06": {"electron": {"density_of_states": 1.6, "harmonic_mean": 1.3}, "hole": {"density_of_states": 3.1, "harmonic_mean": 2.7}}}, "notes_on_the_results": {"notes_with_values_in_HSE06_unless_they_name_another_method": ["In Br_O(+2), Br has left its site.", "Br_O(+2) is never the lowest charge (a negative U), by at least 0.25 eV: +3 and +1 are equal at 0.91 eV from the valence band's edge."]}, "run_times": ["HSE06 relaxation and search for lower electronic states in our DFT code, 2 runs (144 atoms): 28 to 32 s each on one H200.", "HSE06 relaxation and search for lower electronic states in our DFT code (144 atoms): 29 s on one H100.", "HSE06 in our DFT code: both charges' relaxations, the points of both curves, and the searches for lower electronic states (144 atoms): 205 s on one H200.", "HSE06 relaxation of the perfect supercell, and band edges in the primitive cell, in our DFT code (144 atoms): 19 s on one H200.", "HSE06 electron–phonon couplings with the band edges in our DFT code (144 atoms): 150 s on one H200.", "DD-r²SCAN in our DFT code: both charges' relaxations, the points of both curves, and the searches for lower electronic states (144 atoms): 274 s on one H200.", "DD-r²SCAN relaxation of the perfect supercell, and band edges in the primitive cell, in our DFT code (144 atoms): 17 s on one H200.", "HISS in our DFT code: both charges' relaxations, the points of both curves, and the searches for lower electronic states (144 atoms): 315 s on one H200.", "HISS relaxation of the perfect supercell, and band edges in the primitive cell, in our DFT code (144 atoms): 49 s on one H200.", "r²SCAN in our DFT code: both charges' relaxations, the points of both curves, and the searches for lower electronic states (144 atoms): 1,060 s on 32 vCPUs (Intel Xeon).", "r²SCAN relaxation of the perfect supercell, and band edges in the primitive cell, in our DFT code (144 atoms): 20 s on 32 vCPUs (AMD EPYC)."]}